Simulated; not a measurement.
{"formula": "Ba2TeO5", "space_group": "C2", "property": "Pockels effect", "method": {"name": "r²SCAN perturbation theory for χ⁽²⁾, the Raman tensors, the Born charges and the vibrations at Γ, in a clamped cell at 0 K and at low optical frequency", "program": "The DFT code, with our own scripts for combining those by Veithen, Gonze and Ghosez's formula", "known_error": "In our tests on ten bulk crystals with gaps over 1.5 eV in r²SCAN, a main entry was typically 16% from the measured one and 0.6 to 1.3 times it, but three or four times off against films of AlN and GaN, and other entries were rougher."}, "notes": ["r is in Voigt's notation, with x along a, y along b and z normal to both. Symmetry gives the entries that aren't listed, and all change sign in the inverted crystal.", "Each largest value is over all polarisations of the light and directions of the field. The field's sense, which isn't given, is the one that makes r positive, and its parts' signs follow that.", "A field E changes the refractive index n by −n³rE/2.", "The electrons' and the ions' parts are given for the six largest entries only.", "The values leave out spin–orbit coupling.", "The remaining notes are on the crystal's structure and ground state.", "The gap in r²SCAN is typically 20 to 30% too narrow, by our tests."], "caution": "The crystal's structure or ground state is in some doubt; see the notes after the results.", "values": {"largest_r_pm_per_V": 1.06, "largest_n3r_pm_per_V": 5.36, "largest_n3r_over_the_permittivity_along_the_field_pm_per_V": 0.75, "of_the_largest_r": {"light_polarised": "at θ = 63° from z and φ = 50° from x", "field": "at θ = 36° from z and φ = 9° from x", "electrons_part_pm_per_V": 0.54, "ions_part_pm_per_V": 0.52, "clamped_permittivity_along_the_field": 7.16, "vibrations_that_give_most": [{"frequency_cm-1": 418, "part_pm_per_V": 0.74, "kinetic_energy": "93% on O"}, {"frequency_cm-1": 91, "part_pm_per_V": -0.49, "kinetic_energy": "85% on Ba and 14% on O"}, {"frequency_cm-1": 387, "part_pm_per_V": -0.48, "kinetic_energy": "85% on O and 15% on Te"}]}, "of_the_largest_n3r": {"light_polarised": "at θ = 55° from z and φ = 41° from x", "field": "at θ = 43° from z and φ = 37° from x", "refractive_index": 1.724, "r_pm_per_V": 1.05, "electrons_part_pm_per_V": 0.61, "ions_part_pm_per_V": 0.44, "vibrations_that_give_most": [{"frequency_cm-1": 418, "part_pm_per_V": 0.62, "kinetic_energy": "93% on O"}, {"frequency_cm-1": 91, "part_pm_per_V": -0.41, "kinetic_energy": "85% on Ba and 14% on O"}]}, "r_pm_per_V": {"r22": 0.91, "r63": -0.77, "r52": -0.68, "r41": -0.53, "r32": -0.4, "r43": -0.4, "r61": -0.37, "r12": -0.22}, "electrons_parts_pm_per_V": {"r22": -0.45, "r63": -0.25, "r52": -0.23, "r41": -0.25, "r32": -0.24, "r43": -0.25}, "ions_parts_pm_per_V": {"r22": 1.36, "r63": -0.52, "r52": -0.45, "r41": -0.28, "r32": -0.16, "r43": -0.15}, "refractive_indices_for_light_polarised": {"along b": 1.684, "at θ = 24° from z and φ = 0° from x": 1.738, "at θ = 66° from z and φ = 180° from x": 1.755}}, "structure": {"cell": {"a": 11.067, "b": 5.206, "c": 6.698, "beta": 122.28}, "sites": [["Ba", "4c", 0.2209, 0, 0.7391], ["Te", "2a", 0, 0.9785, 0], ["O", "2a", 0, 0.6226, 0], ["O", "4c", 0.0337, 0.1015, 0.2889], ["O", "4c", 0.202, 0.0001, 0.1255]], "relaxed_in": "r²SCAN", "starting_structure": "a calculated one from the Alexandria database"}, "ground_state": {"method": "r²SCAN", "program": "dft", "energy_above_hull_meV_per_atom": 101, "magnetic_order": "none"}, "notes_on_the_results": {"notes": ["The electrons' response keeps r²SCAN's own gap, which is about 3.0 eV on its k-mesh, though a mesh can miss the band edges. The cell is clamped, as above its acoustic resonances, so the part that a piezoelectric strain adds is left out.", "The ratio of n³r to the clamped permittivity along the field is largest for about the same light and field as r.", "The remaining notes are on the crystal's structure and ground state.", "Another structure of this formula, one from OQMD in space group C2/c, lies 63 meV per atom below the crystal."]}, "run_times": {"this_property": ["r²SCAN DFPT Raman tensors and χ⁽²⁾ with their ground state (8 atoms, 3×3×3 k-mesh, 4×4×4 k-mesh for the density and further k-points of its own for the field's response): 58 s on 16 vCPUs (Intel Xeon).", "r²SCAN DFPT Γ-point phonons, permittivity and Born charges with their ground state (8 atoms, 60 k-points, further k-points of its own for the field's response): 22 s on 16 vCPUs (Intel Xeon).", "Together these used 21 vCPU-minutes."]}}